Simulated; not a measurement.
{"formula": "C6H5BKN3", "space_group": "P-1", "property": "effective masses", "method": {"name": "r²SCAN+rVV10 without spin–orbit coupling or phonons, as the bare bands' conductivity masses, averaged over each edge's carriers at 300 K", "program": "The DFT code and BoltzTraP2 26.3.1"}, "notes": ["A carrier's mass is the harmonic mean over directions.", "The distance to the next band is the least at one k-point, among the states within 0.1 eV of the edge.", "A density-of-states mass gives the effective density of states at 300 K, and can lie under the conductivity mass where a band isn't parabolic.", "Values are capped at 50 mₑ. A heavier mass is only rough, and the interpolation's noise can make it far too light.", "Coordinates of k are in the reciprocal axes of the conventional cell.", "The remaining notes are on the crystal's structure and ground state.", "The gap in r²SCAN+rVV10 is typically 20 to 30% too narrow, by our tests."], "caution": "Some of these results are doubtful; see the notes after them.", "values": {"electron_mass_mₑ": 11, "electron_masses_by_direction_mₑ": {"at 14° from the normal to the ab plane": 6.6, "at 18° from [110]": 12, "at 16° from [1−10]": 21}, "electron_density_of_states_mass_mₑ": 6.7, "effective_density_of_conduction_states_at_300_K_per_cm3": 4.3e+20, "conduction_bottom_at": "zone-boundary point k = (0.5, 0.5, 0)", "distance_to_the_next_conduction_band_eV": 0.0, "hole_mass_mₑ": 33, "hole_masses_by_direction_mₑ": {"at 3° from the normal to the ac plane": 17, "at 6° from c": 42, "at 6° from the normal to the bc plane": "over 50"}, "hole_density_of_states_mass_mₑ": 14, "effective_density_of_valence_states_at_300_K_per_cm3": 1.3e+21, "valence_top_at": "zone-boundary point k = (0, 0, 0.5)", "distance_to_the_next_valence_band_eV": 0.0}, "structure": {"cell": {"a": 9.332, "b": 9.961, "c": 9.918, "alpha": 79.97, "beta": 68.27, "gamma": 82.68}, "sites": [["K", "2i", 0.0461, 0.1446, 0.3131], ["K", "2i", 0.3568, 0.5898, 0.622], ["B", "2i", 0.1325, 0.6433, 0.2489], ["B", "2i", 0.3646, 0.0579, 0.7524], ["C", "2i", 0.0283, 0.5169, 0.3089], ["C", "2i", 0.0468, 0.7699, 0.3309], ["C", "2i", 0.1731, 0.6794, 0.0706], ["C", "2i", 0.2335, 0.4634, 0.9541], ["C", "2i", 0.2523, 0.069, 0.9155], ["C", "2i", 0.277, 0.5689, 0.9928], ["C", "2i", 0.2846, 0.6023, 0.2869], ["C", "2i", 0.3052, 0.9468, 0.6931], ["C", "2i", 0.3568, 0.2025, 0.6583], ["C", "2i", 0.3766, 0.2361, 0.2412], ["C", "2i", 0.4372, 0.1239, 0.1782], ["C", "2i", 0.4555, 0.9858, 0.2585], ["N", "2i", -0.0088, 0.8647, 0.389], ["N", "2i", 0.0441, 0.5775, 0.6572], ["N", "2i", 0.1731, 0.0786, 0.0351], ["N", "2i", 0.2669, 0.8611, 0.6516], ["N", "2i", 0.358, 0.31, 0.5915], ["N", "2i", 0.3962, 0.5709, 0.3128], ["H", "2i", 0.064, 0.6947, 0.0509], ["H", "2i", 0.1131, 0.4519, 0.9734], ["H", "2i", 0.228, 0.7766, 0.0331], ["H", "2i", 0.3173, 0.3845, 0.9029], ["H", "2i", 0.3337, 0.2333, 0.3595], ["H", "2i", 0.3672, 0.3341, 0.1766], ["H", "2i", 0.3995, 0.5733, 0.9717], ["H", "2i", 0.3838, 0.9815, 0.3747], ["H", "2i", 0.4193, 0.9076, 0.2148], ["H", "2i", 0.4797, 0.1324, 0.0591]], "relaxed_in": "r²SCAN+rVV10", "starting_structure": "a measured one from the Crystallography Open Database"}, "ground_state": {"method": "r²SCAN+rVV10", "program": "dft", "energy_above_hull_meV_per_atom": 319, "magnetic_order": "none"}, "notes_on_the_results": {"notes": ["Holes, whose edge lies at the zone-boundary point k = (0, 0, 0.5): 16.6 mₑ at 3° from the normal to the ac plane, 41.6 at 6° from c and 180 at 6° from the normal to the bc plane, with a harmonic mean of 33.4. Their density-of-states mass, with all bands and valleys, is 13.7 mₑ. At the edge's own wavevector, the next band lies 0.16 eV lower. Among the states within 0.1 eV of the edge, that vertical distance falls to zero."], "on_the_method": {"known_error": "We have no test on bands as narrow as its electrons' and holes', whose masses depend strongly on the functional, and whose real carriers often hop as small polarons."}}, "run_times": {"this_property": ["r²SCAN+rVV10 single point with band energies, 5 runs (64 atoms, 12 k-points): from 23 s (bands at 42 k-points) to 97 s (bands at 320 k-points) on 16 vCPUs (AMD EPYC), summing to 5.5 min.", "BoltzTraP2, band interpolation and Boltzmann transport (64 atoms, 14 bands, 353 irreducible k-points): 7 s on 4 vCPUs (AMD EPYC).", "Together these used 89 vCPU-minutes."]}}